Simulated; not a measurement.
{"formula": "LaYCo2", "space_group": "Amm2", "property": "altermagnetism and spin splitting", "method": {"name": "r²SCAN", "program": "dft", "known_error": "Its classing of a given order agreed with a second analysis for all 137 antiferromagnets in our tests, so it is as sure as the calculated order and structure."}, "notes": ["The remaining notes are on the crystal's structure and ground state.", "r²SCAN puts the magnetic metals Cr, Fe and Co too low in energy beside many of their compounds, so one that has been made can seem unstable, most of all where that element is among its competing phases.", "r²SCAN can give a metal moments that are too large, or that the real one lacks, and can choose the wrong order."], "caution": "The crystal's structure or ground state is in some doubt; see the notes after the results.", "values": {"is_altermagnet": false, "largest_spin_moment_within_a_sphere_μB": 1.58}, "structure": {"cell": {"a": 3.932, "b": 4.132, "c": 11.305}, "sites": [["La", "2a", 0, 0, 0], ["Y", "2b", 0.5, 0, 0.2769], ["Co", "2a", 0, 0, 0.7012], ["Co", "2b", 0.5, 0, 0.604]], "relaxed_in": "r²SCAN", "starting_structure": "a calculated one from the Alexandria database"}, "ground_state": {"method": "r²SCAN", "program": "dft", "energy_above_hull_meV_per_atom": 90, "magnetic_order": "antiferromagnetic"}, "notes_on_the_results": {"notes": ["In the calculated order, spins are parallel out to 3.93 Å, and opposed in all of the Co1–Co1 pairs at 4.13 Å and in all of the Co2–Co2 pairs at 4.13 Å. An element's sites are numbered as they come in the structure. The real crystal's pattern can be another.", "It isn't an altermagnet, since a translation takes one spin's atoms to the other's, which makes the two spins' bands the same at every k-point. None of the orders that were searched is one.", "The remaining notes are on the crystal's structure and ground state.", "In its magnetic order, a distortion strains the crystal by up to 0.6% and shifts atoms by up to 0.03 Å, which is averaged out in the structure that is given."]}}